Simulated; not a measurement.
{"formula": "Y6C2TeS3", "space_group": "C2/m", "property": "relaxed structure and formation energy", "method": {"name": "r²SCAN", "program": "dft", "known_error": "On compounds other than oxides and halides in our tests, it missed measured formation enthalpies by 0.06 eV per atom and volumes by 1.6% on average. Its competing phases and elements may have used any of our builds. Put on one zero, their energies agreed within 0.13 meV per atom in nine of ten, but about one magnetic run in fifty ended in another state."}, "notes": ["A learned potential took the relaxation's first steps, and DFT finished it. No distortion of lower symmetry was looked for, except any that an order of spins or orbitals brings, so the crystal may be unstable against one.", "The values with spin–orbit coupling rest on a further run, with no atom moved. All the others leave it out.", "The hull is built from a list of measured and predicted phases of these elements, in the same method. Most of those were relaxed by a learned potential and then loosely by DFT, which in a few left the potential's cell as it was.", "In our tests the cohesive energies of 22 transition metals missed by 0.4 eV per atom on average, and a compound carries its elements' errors in proportion.", "The states at the Fermi level are averaged over about 0.1 eV.", "A label such as Y1 counts that element's sites, in the structure's order.", "The formation energy is relative to hcp Y (ferromagnetic in r²SCAN, unlike the real metal; the moments lower that metal by about 40 meV per Y atom), graphite, trigonal Te and orthorhombic S₈.", "Our list of phases has no other structure of this formula, so none was compared."], "structure": {"cell": {"a": 17.004, "b": 3.838, "c": 7.989, "beta": 102.29}, "sites": [["Y", "4i", 0.1766, 0, 0.5666], ["Y", "4i", 0.1781, 0, 0.1331], ["Y", "4i", 0.477, 0, 0.714], ["C", "4i", 0.3288, 0, 0.6594], ["Te", "2a", 0, 0, 0], ["S", "2c", 0, 0, 0.5], ["S", "4i", 0.3386, 0, 0.1652]], "relaxed_in": "r²SCAN", "before_relaxation": {"source": "a calculated one from the Alexandria database", "space_group": "C2/m", "cell": {"a": 17.047, "b": 3.845, "c": 7.999, "beta": 102.12}, "sites": [["Y", "4i", 0.1767, 0, 0.567], ["Y", "4i", 0.1787, 0, 0.1334], ["Y", "4i", 0.4759, 0, 0.7138], ["C", "4i", 0.3285, 0, 0.659], ["Te", "2a", 0, 0, 0], ["S", "2c", 0, 0, 0.5], ["S", "4i", 0.339, 0, 0.1645]]}}, "values": {"formation_energy_eV_per_atom": -1.609, "energy_above_hull_meV_per_atom": 79, "cohesive_energy_eV_per_atom": 5.87, "band_gap_eV": 0.0, "states_at_fermi_level_per_eV_per_atom": 0.3, "unenhanced_sommerfeld_coefficient_mJ_per_K2_per_mol_of_atoms": 0.7, "density_g_per_cm3": 5.09, "volume_Å3_per_atom": 21.22, "magnetic_order": "none", "formation_energy_with_spin_orbit_eV_per_atom": -1.608, "band_gap_with_spin_orbit_eV": 0.0, "states_at_fermi_level_with_spin_orbit_per_eV_per_atom": 0.3, "dimensions_of_bonding": 3, "is_polar": false, "nearest_neighbours_Å": {"Y–C": 2.46, "Y–S": 2.65, "Y–Te": 2.95}, "neighbours": {"Y1": "3 C (1 at 2.54 and 2 at 2.62 Å), 3 S (2 at 2.93 and 1 at 2.94 Å) and 7 Y (1 at 3.47, 2 at 3.49 and 4 at 3.61 Å) [YC₃S₃ octahedron, angles 82 to 95°]", "Y2": "2 C at 2.55 Å, 3 S (1 at 2.69 and 2 at 3.03 Å), 1 Te at 2.99 Å and 5 Y (1 at 3.47, 2 at 3.61 and 2 at 3.67 Å) [YC₂S₃Te octahedron, uneven bonds, angles 79 to 97°]", "Y3": "1 C at 2.46 Å, 3 S (2 at 2.65 and 1 at 3.08 Å), 2 Te at 2.95 Å and 5 Y (2 at 3.61 and 3 at 3.67 Å) [YCS₃Te₂ octahedron, uneven bonds, angles 78 to 100°]", "C": "6 Y at 2.46 to 2.62 Å", "Te": "6 Y (4 at 2.95 and 2 at 2.99 Å)", "S1": "6 Y (4 at 2.65 and 2 at 2.94 Å)", "S2": "6 Y at 2.69 to 3.08 Å"}, "lowest_mixture_of_other_formulas": [{"formula": "Y3CS2", "space_group": "C2/m", "share_of_atoms": 0.6, "formation_energy_eV_per_atom": -1.829, "structure_is_by_analogy": true}, {"formula": "Y2CS", "space_group": "R-3m", "share_of_atoms": 0.2, "formation_energy_eV_per_atom": -1.54, "structure_is_from": "Alexandria"}, {"formula": "Y6CTe5", "space_group": "C2/m", "share_of_atoms": 0.2, "formation_energy_eV_per_atom": -1.414, "structure_is_from": "Alexandria"}], "energy_above_that_mixture_meV_per_atom": 79}, "notes_on_the_results": {"notes": ["Through its 3 C and 3 S, Y1 shares edges with 12 Y, and corners with 6 Y (Y–C/S–Y 170 to 180°). Through its 2 C, 1 Te and 3 S, Y2 shares edges with 12 Y, and corners with 6 Y (Y–C/S/Te–Y 168 to 180°). Through its 1 C, 2 Te and 3 S, Y3 shares edges with 12 Y, and corners with 6 Y (Y–C/S/Te–Y 168 to 180°).", "No lower state came from starting with parallel spins."]}, "run_times": {"relaxation_and_ground_state": ["The learned potential PET-MAD, first guess at the structure, which DFT may not use (12 atoms): 14 s on 4 vCPUs (Intel Xeon).", "r²SCAN single point, 2 runs (12 atoms): 13 s (144 k-points, light settings) and 15 s (36 k-points, spin-polarised) on 4 vCPUs (Intel Xeon).", "r²SCAN single point, 3 runs (12 atoms): from 9 s (144 k-points, spin-polarised, light settings) to 13 s (405 k-points) on 16 vCPUs (AMD EPYC), summing to 32 s.", "r²SCAN relaxation (12 atoms, 160 k-points, 7 steps): 12 s on 16 vCPUs (AMD EPYC).", "r²SCAN single point with band energies (12 atoms, 200 k-points, bands at 282 k-points): 10 s on 16 vCPUs (AMD EPYC).", "r²SCAN single point with density of states (12 atoms, 80 k-points, 640-point k-mesh for the density of states): 10 s on 16 vCPUs (AMD EPYC).", "r²SCAN+SOC single point with density of states (12 atoms, 80 k-points, 640-point k-mesh for the density of states): 27 s on 16 vCPUs (AMD EPYC).", "Together these used 27 vCPU-minutes."]}}